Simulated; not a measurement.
{"formula": "FeTe2", "space_group": "Pnnm", "property": "band gap under pressure", "method": {"name": "r²SCAN, from cells of slightly less and more volume with the shape and atoms relaxed, at 0 K", "program": "dft", "known_error": "In our tests of r²SCAN on nine mostly stiff crystals without moments, the gap's dE/d ln V was on average 1.0 eV from the measured one and its dE/dP 7 meV per GPa, though a soft crystal's error per GPa can be many times that."}, "notes": ["The slopes leave out spin–orbit coupling, which can change them."], "caution": "Some of these results are doubtful; see the notes after them.", "values": {"gap_slope_with_pressure_meV_per_GPa": -5.5, "gap_slope_with_log_volume_eV": 0.54, "least_direct_gap_slope_with_log_volume_eV": 0.27, "hydrostatic_bulk_modulus_GPa": 97.2}, "structure": {"cell": {"a": 5.246, "b": 6.246, "c": 3.88}, "sites": [["Fe", "2a", 0, 0, 0], ["Te", "4g", 0.2241, 0.363, 0]], "relaxed_in": "r²SCAN", "starting_structure": "a calculated one from the Materials Project"}, "ground_state": {"method": "r²SCAN", "program": "dft", "energy_above_hull_meV_per_atom": 25, "band_gap_eV": 0.43, "band_gap_with_spin_orbit_eV": 0.41, "magnetic_order": "none"}, "notes_on_the_results": {"notes": ["With 2% less and more volume (steps of 0.02 in ln V), and the shape and atoms relaxed, the pressure changes by +2.04 and −1.85 GPa, which is a bulk modulus of 97.2 GPa. Each 1% of volume changes a by 0.33%, b by 0.32% and c by 0.34%.", "The r²SCAN gap changes by −11 meV when squeezed and by +11 meV when stretched, so dE/d ln V is 0.54 eV and dE/dP is −5.5 meV per GPa.", "The least direct gap changes by −6 meV when squeezed and by +5 meV when stretched, so its dE/d ln V is 0.27 eV and its dE/dP is −2.8 meV per GPa.", "A slope of under 1 eV in the volume is within the method's error, so even its sign is unsure.", "The remaining notes are on the crystal's structure and ground state.", "In r²SCAN, a gap as narrow as this crystal's is often half the real one, or less."]}, "run_times": {"this_property": ["r²SCAN relaxation in a fixed cell, 6 runs (6 atoms, 280 k-points): from 10 s (1 step) to 21 s (4 steps) on 4 vCPUs, summing to 1.7 min.", "r²SCAN single point with band energies, 3 runs (6 atoms): from 11 s (200 k-points, bands at 59 k-points) to 13 s (180 k-points, bands at 58 k-points) on 4 vCPUs (Intel Xeon), summing to 36 s.", "Together these used 9.2 vCPU-minutes."]}}